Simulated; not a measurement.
{"formula": "CrAmTeO6", "space_group": "P-31c", "property": "orbital make-up of the electronic states", "method": {"name": "r²SCAN+U (U = 1 eV on Cr), with Löwdin's projections of the states", "program": "our DFT code", "known_error": "In our tests on eleven compounds of Cr to Ni, VASP's U, which acts on other orbitals than our DFT code's, gave the d states 1 to 9 points more of the valence edge, in one made the lowest empty state another band's, and moved the d states' centre up by up to 0.4 eV and the anion's p down by up to 0.6 in the five where those were compared, while another choice of orbitals often changes a share by 10 to 60% of itself."}, "notes": ["Our DFT code projects the states on free atoms' orbitals, made orthogonal by Löwdin's method, and our own script averages over energy, so counts and shares are approximate.", "A shell's centre is the mean energy of the middle 80% of its filled states, over all its element's atoms, and its marks are the means around their 10% and 90% points. Its count includes its share of the bonds, so a formally empty shell has one too.", "What a shell has below the lowest energy that is counted, as in the 2s bands of N, O and F, is left out, so its count can be short.", "Energies are from the valence-band top, and states are counted down to −12 eV, or −17 for Te 5s. A shell may have gaps between its marks, so its centre is a mean and needn't be a level. Weight in a distant band can pull a mark far out, and the centre too.", "The U lowers the filled states of the shell that it acts on and raises the empty ones, so these figures depend on its size.", "In reality the 5f states of Am are much changed by spin–orbit coupling and by correlation, which are left out, so their figures are only a rough guide.", "The shares of the highest filled and the lowest empty state are means over any states that are degenerate with them. Those within 0.3 eV can differ, since a flatter band nearby can outweigh that state.", "The rest of the states lies in shells that aren't named, such as most elements' outer s, or in no orbital, as between the atoms. Most metals' empty p shells aren't projected on, so their neighbours' counts and shares take in part of that weight.", "The d shell of Am is wide enough to take in part of the neighbours' states, so its weight in the filled states can be too high.", "These states are calculated without spin–orbit coupling, which would split Te 5p.", "The remaining notes are on the crystal's structure and ground state.", "Nearly all the compounds of Am from which the hull is built are copies of like elements' compounds, so a missing competing phase is likelier than usual.", "A partly filled 5f shell has several states in r²SCAN, and a calculation can end in one that is up to 0.1 eV per atom above the lowest, with another gap and another ranking of the magnetic orders. In our tests against measurement, r²SCAN bound trivalent americium too weakly, by about 0.8 eV for each Am atom, and tetravalent by 0.4. So it can make americium divalent where it really isn't.", "The ground state's moments on americium are the spins alone, without the orbital moments that spin–orbit coupling brings. In trivalent americium, the usual kind, the orbital moment cancels the spin, so americium may really have no moment.", "r²SCAN puts the filled 5f levels of americium too high and the empty ones too low, so the real gap may be much wider than r²SCAN's, as it was by 1.5 to 2 eV in our tests of three dioxides.", "With spin–orbit coupling a gap in r²SCAN+U is usually too narrow, so it needn't be nearer the real one than the gap without.", "r²SCAN+U can choose the wrong magnetic order, or give one to a crystal that really has none."], "caution": "The crystal's structure or ground state is in some doubt; see the notes after the results.", "structure": {"cell": {"a": 5.151, "c": 10.153}, "sites": [["Cr", "2c", "1/3", "2/3", 0.25], ["Am", "2b", 0, 0, 0], ["Te", "2d", "2/3", "1/3", 0.25], ["O", "12i", 0.0082, 0.3711, 0.644]], "relaxed_in": "r²SCAN+U (U = 1 eV on Cr)", "starting_structure": "a guess, made by putting other elements into another crystal's structure, with its cell estimated from like compounds, by learned potentials and a fit to DFT's volumes"}, "values": {"filled_shells": {"Cr 3d": {"electrons_per_atom": 4.1, "centre_eV": -2.94, "lower_mark_eV": -6.1, "upper_mark_eV": -1.2}, "Am 6d": {"electrons_per_atom": 1.0, "centre_eV": -4.83, "lower_mark_eV": -7.4, "upper_mark_eV": -2.8}, "Am 5f": {"electrons_per_atom": 6.2, "centre_eV": -0.65, "lower_mark_eV": -2.3, "upper_mark_eV": -0.1}, "Te 5s": {"electrons_per_atom": 0.7, "centre_eV": -10.9, "lower_mark_eV": -11.1, "upper_mark_eV": -8.2}, "Te 5p": {"electrons_per_atom": 1.2, "centre_eV": -7.11, "lower_mark_eV": -7.5, "upper_mark_eV": -5.4}, "O 2p": {"electrons_per_atom": 4.9, "centre_eV": -4.24, "lower_mark_eV": -7.0, "upper_mark_eV": -2.5}}, "shares_within_0.3_eV_of_the_valence_band_top_percent": {"Am 5f": 87, "O 2p": 9, "Cr 3d": 2, "the rest": 2}, "shares_within_0.3_eV_of_the_conduction_band_bottom_percent": {"Am 5f": 87, "O 2p": 8, "Cr 3d": 1, "the rest": 2}, "shares_of_the_highest_filled_state_percent": {"Am 5f": 80, "O 2p": 14, "Cr 3d": 5, "the rest": 2}, "shares_of_the_lowest_empty_state_percent": {"Am 5f": 90, "O 2p": 6, "Cr 3d": 2, "the rest": 2}}, "ground_state": {"method": "r²SCAN+U", "program": "our DFT code", "energy_above_hull_meV_per_atom": 0, "magnetic_order": "antiferromagnetic"}, "notes_on_the_results": {"notes": ["The remaining notes are on the crystal's structure and ground state.", "In its magnetic order, a distortion strains the crystal by up to 0.7% and shifts atoms by up to 0.02 Å, which is averaged out in the structure that is given.", "The ground state's band edges weren't searched for again with spin–orbit coupling, so its gap with that may be too wide."]}, "run_times": {"this_property": ["Our DFT code, r²SCAN+U single point with density of states (36 atoms, 72 k-points, 462-point k-mesh for the density of states, spin-polarised): 4.9 min on 16 vCPUs (Intel Xeon)."]}}